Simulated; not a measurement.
{"formula": "CaY(BO3)2", "space_group": "R-3", "property": "magnetic ground state among collinear orders", "method": {"name": "r²SCAN", "program": "dft", "known_error": "On oxides and halides that come out as metals without a U in our tests, it told rightly whether a magnet has a net moment or is an antiferromagnet in 25 of 44, and gave moments to 32 of 38 that have no magnetic order. Its competing phases and elements may have used any of our builds. Put on one zero, their energies agreed within 0.13 meV per atom in nine of ten, but about one magnetic run in fifty ended in another state."}, "notes": ["The moments are spins alone, and a site's is that within a sphere whose radius is about 0.4 of its atom's shortest bond.", "r²SCAN can give a metal moments that are too large, or that the real one lacks, and can choose the wrong order."], "caution": "Some of these results are doubtful; see the notes after them.", "values": {"magnetic_order": "ferromagnetic", "kind_of_order_is_decided_in_this_method": false, "net_moment_μB_per_formula_unit": 1.0, "magnetisation_T": 0.095, "site_moments_μB": {"O": 0.11}, "spin_polarisation_at_fermi_level_percent": -100, "whole_band_gap_of_the_insulating_spin_eV": 6.48, "list_of_orders": [{"order": "parallel spins", "energy_meV_per_magnetic_atom": 0}, {"order": "no moments", "energy_meV_per_magnetic_atom": 19.0}]}, "structure": {"cell": {"a": 5.01, "c": 16.971}, "sites": [["Ca", "3a", 0, 0, 0], ["Y", "3b", 0, 0, 0.5], ["B", "6c", 0, 0, 0.2479], ["O", "18f", 0.0088, 0.2773, 0.2476]], "relaxed_in": "r²SCAN", "starting_structure": "a calculated one from the Alexandria database"}, "ground_state": {"method": "r²SCAN", "program": "dft", "energy_above_hull_meV_per_atom": 128}, "notes_on_the_results": {"notes": ["By their coarse meshes of k-points, the list's energies can be several meV off.", "The polarisation is averaged over about 0.1 eV, and is negative since it favours the minority spin.", "The magnetic order is undecided, since a rougher run with opposed spins, which are slight within the atomic spheres, ended near or below parallel spins and wasn't followed up. The values are for the lowest of the other states.", "No state is clearly lower than this one, of those found from seven collinear starts. The list's distances and energies, per O, are from rougher runs with fewer k-points, on the structure relaxed from parallel spins. With the full k-points, and relaxed only where that promised a gain, the best other state lies 18.9 meV per O higher. One rougher run, whose opposed spins are slight within the atomic spheres, ended 1.1 meV per O above parallel spins, and isn't counted among the other states. So parallel spins may lead by less or not at all.", "It is a half-metal, with its gap in the majority spin. The crystal's carriers and moments are those of holes in its anions' p bands. A functional without exact exchange spreads such holes too far, and so can a hybrid on the same symmetric structure. A real crystal would probably trap them, on single anions or in bonds between two, and not be a magnetic metal."]}}